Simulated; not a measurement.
{"formula": "Bi24V2O41", "space_group": "P222", "property": "elastic stiffness", "method": {"name": "r²SCAN, from the stresses under strains of about 1% with the atoms relaxed, at 0 K", "program": "dft", "known_error": "In our tests of r²SCAN on semiconductors and insulators without moments, the bulk modulus was typically 6% from the measured one (167 crystals), and the shear modulus 4%, mostly too high (57)."}, "notes": ["The constants are the independent ones, in Voigt's notation, with x along a and y in the plane of a and b.", "The first three moduli are a polycrystal's, as Hill's means of Reuss's and Voigt's bounds, and they give the sound speeds and the Debye temperature. The hydrostatic bulk modulus is a single crystal's, in the limit of zero pressure. The minimum conductivity is Cahill's estimate of what vibrations alone would carry in the same solid fully disordered, at high temperature, and isn't the crystal's.", "An elastically stable crystal can still have unstable vibrations.", "The values leave out spin–orbit coupling.", "The remaining notes are on the crystal's structure and ground state.", "With spin–orbit coupling a gap in r²SCAN is usually too narrow, so it needn't be nearer the real one than the gap without."], "caution": "The crystal's structure or ground state is in some doubt; see the notes after the results.", "values": {"bulk_modulus_GPa": 56.4, "shear_modulus_GPa": 28.3, "young_modulus_GPa": 72.7, "poisson_ratio": 0.29, "elastically_stable": true, "elastic_constants_GPa": {"C11": 108, "C12": 32.8, "C13": 26.8, "C22": 123, "C23": 26.0, "C33": 107, "C44": 22.1, "C55": 21.7, "C66": 21.1}, "density_g_per_cm3": 8.81, "hydrostatic_bulk_modulus_GPa": 56.2, "bulk_modulus_bounds_GPa": [56.2, 56.5], "shear_modulus_bounds_GPa": [26.8, 29.8], "universal_anisotropy_index": 0.56, "bulk_over_shear_modulus": 1.99, "young_moduli_along_x_y_z_GPa": [95.7, 109, 97.1], "linear_compressibilities_along_x_y_z_per_TPa": [6.03, 5.14, 6.61], "longitudinal_sound_speed_km_per_s": 3.27, "transverse_sound_speed_km_per_s": 1.79, "mean_sound_speed_km_per_s": 2.0, "debye_temperature_K": 235, "minimum_lattice_thermal_conductivity_W_per_m_K": 0.59}, "structure": {"cell": {"a": 10.271, "b": 10.265, "c": 10.322}, "sites": [["Bi", "4u", 0.0288, 0.3191, 0.8233], ["Bi", "4u", 0.1763, 0.0274, 0.6769], ["Bi", "4u", 0.1788, 0.3234, 0.4719], ["Bi", "4u", 0.3217, 0.4812, 0.1696], ["Bi", "4u", 0.3359, 0.1663, 0.9817], ["Bi", "4u", 0.4745, 0.1791, 0.3214], ["V", "1a", 0, 0, 0], ["V", "1h", 0.5, 0.5, 0.5], ["O", "1b", 0.5, 0, 0], ["O", "4u", 0.0079, 0.2563, 0.3662], ["O", "4u", 0.0951, 0.0959, 0.0983], ["O", "4u", 0.1333, 0.4917, 0.7586], ["O", "4u", 0.2032, 0.2, 0.796], ["O", "4u", 0.2443, 0.1344, 0.5073], ["O", "4u", 0.2632, 0.3692, 0.0038], ["O", "4u", 0.2993, 0.2998, 0.2986], ["O", "4u", 0.3655, 0.0082, 0.2609], ["O", "4u", 0.4033, 0.402, 0.5946], ["O", "4u", 0.4962, 0.2479, 0.8679]], "relaxed_in": "r²SCAN", "starting_structure": "a calculated one from the Materials Project"}, "ground_state": {"method": "r²SCAN", "program": "dft", "energy_above_hull_meV_per_atom": 0, "magnetic_order": "none"}, "notes_on_the_results": {"notes": ["The remaining notes are on the crystal's structure and ground state.", "The ground state's band edges weren't searched for again with spin–orbit coupling, so its gap with that may be too wide.", "Without spin–orbit coupling, a wide gap in r²SCAN of an oxide of Bi is typically within about 10% of the measured edge of absorption."]}, "run_times": {"this_property": ["r²SCAN relaxation in a fixed cell for the elastic constants, 3 runs (67 atoms, 3×3×3 k-mesh): from 50 s (1 step) to 4.2 min (9 steps) on 16 vCPUs, summing to 9.0 min.", "r²SCAN relaxation in a fixed cell for the elastic constants, 4 runs (67 atoms, 3×3×3 k-mesh): from 11 s (7 steps) to 12 s (8 steps) on one H100 GPU, summing to 47 s.", "Together these used 2.4 vCPU-hours and 47 s of an H100."]}}